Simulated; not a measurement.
{"formula": "HoAu", "space_group": "Pm-3m", "property": "surface energy and work function", "of": {"face": "(1 0 0)", "terminations": ["Ho, with Au at 1.78 Å beneath it as cut", "Au, with Ho at 1.78 Å beneath it as cut"]}, "method": {"name": "r²SCAN on a slab", "program": "our DFT code", "known_error": "In our r²SCAN tests, work functions were 0.2 eV too low on average and up to 0.7 (37 faces of 16 crystals), and five elements' mean surface energies within 21% of measurement; compounds' are untested."}, "notes": ["The surface stress is rough: in our test on one face of a metal, it went from 0.8 to 1.9 N/m with the mesh and the thickness.", "The cut breaks 31.7 Ho–Au (3.08 Å), 7.9 Au–Au (3.55 Å) and 7.9 Ho–Ho (3.55 Å) bonds per nm², for the two new faces together.", "The slab's two sides differ, so its energy and stress are their means, and any pair of numbers is in the order of the terminations.", "The slab is bare and stoichiometric. A learned potential (PET-OMat) chose its cut and starting positions, from which r²SCAN relaxed it, with its middle held. A reconstruction may have been missed, and no other thickness was tried.", "The values leave out spin–orbit coupling.", "The remaining notes are on the crystal's structure and ground state.", "A real form can lie above another if it is made at high pressure or temperature. DFT can also misrank two forms, as r²SCAN puts rutile above anatase, and hcp Co above bcc.", "Ho is calculated as trivalent, with its 4f electrons held in the core, so their moment and levels are left out. Its PAW file is pslibrary's, regenerated with an added f projector that was set by agreement with VASP.", "The ground state's values with spin–orbit coupling are our DFT code's without it, plus the changes that VASP finds in r²SCAN, since our DFT code can't add it with our PAW files that hold 4f electrons in the core."], "values": {"mean_surface_energy_J_per_m2": 1.44, "work_function_eV": [3.47, 4.41], "mean_tensile_surface_stress_averaged_over_directions_N_per_m": 0.4, "outer_atoms_move_out_from_slab_middle_A": [{"Ho": -0.11}, {"Au": -0.17}]}, "structure": {"cell": {"a": 3.553}, "sites": [["Ho", "1a", 0, 0, 0], ["Au", "1b", 0.5, 0.5, 0.5]], "relaxed_in": "r²SCAN", "starting_structure": "a measured one from the Crystallography Open Database", "slab": {"atoms": 8, "thickness_A": 14.2, "surface_cell": {"a": 3.55, "b": 3.55, "gamma": 90.0}}}, "ground_state": {"method": "r²SCAN", "program": "our DFT code", "energy_above_hull_meV_per_atom": 36, "magnetic_order_without_4f_moments": "none"}, "notes_on_the_results": {"notes": ["Another cut of this face gives 1.27 J/m².", "The remaining notes are on the crystal's structure and ground state.", "The crystal lies 36 meV per atom above another structure of this formula, one from the Materials Project in space group Cmcm."]}, "run_times": {"this_property": ["The learned potential PET-OMat, first guess at the structure, which DFT may not use (2 atoms): 10 s on 4 vCPUs (AMD EPYC).", "The learned potential PET-OMat, screening and relaxations of candidate slabs, 3 runs (at most 112 atoms): from 21 s (1 face) to 50 s (7 faces) on 16 vCPUs, summing to 95 s.", "Our DFT code, r²SCAN relaxation in a fixed cell, 4 runs (cell with vacuum): from 12 s (16 atoms, 64 k-points, 4 steps) to 39 s (32 atoms, 40 k-points, 5 steps) on 16 vCPUs, summing to 86 s.", "Our DFT code, r²SCAN relaxation in a fixed cell (8 atoms, 121 k-points, cell with vacuum, 4 steps): 71 s on 4 vCPUs (Intel Xeon).", "Our DFT code, r²SCAN single point, 4 runs (cell with vacuum): from 10 s (16 atoms, 121 k-points) to 1.8 min (32 atoms, 77 k-points) on 16 vCPUs, summing to 3.1 min.", "Our DFT code, r²SCAN single point, 6 runs: from 34 s (4 atoms, 2,299 k-points) to 3.3 min (4 atoms, 2,464 k-points) on 4 vCPUs (Intel Xeon), summing to 8.7 min.", "Together these used 2.3 vCPU-hours.", "These runs were for 5 cuts of its faces together."]}}